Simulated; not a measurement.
{"series": "A free film of brookite (Pbca) TiO2 with (100) faces, 6 layers of cations thick, at its crystal's own lattice, with n × (H2O taken up) on each face of the cell", "what_changes": "the number n", "about": "These values are gathered from the members' own records, and the series may have further members that aren't given here. A pair of members is compared in the methods that have both. The methods disagree on it if two put it in opposite orders, each by more than any stated margin, and it's otherwise too close to tell if one is within that margin. Signs are counted likewise. A percentage is null where the mean size is within the margin. Agreement between methods doesn't show that they're right.", "quantities": [{"quantity": "the mean surface energy of its two faces, against free H2O at 0 K, in J/m²", "methods_and_checks": ["Single points, in VASP unless another code is named, on r²SCAN+rVV10 structures that the learned potential PET-MAD searched, at 0 K with static nuclei. One-shot HSE06 is HSE06's energy and levels on r²SCAN+rVV10's orbitals, without self-consistency. r²SCAN+rVV10's adsorption energies of water, with no vibrations, against 10 heats measured on oxides' powders: 39% off on average (our mark is 25%), and 10 are too large in size; the changes between them are 59% off (mark 50%), and 26 of 33 go the right way. This missed our marks. r²SCAN+rVV10's adsorption energies of water and ammonia, with no vibrations, against 6 from thermal desorption off single faces of TiO2 and MgO: 24% off on average (our mark is 25%), and 5 are too large in size; the changes between them are 40% off (mark 50%), and 6 of 6 go the right way. This met our marks. r²SCAN+rVV10's surface energies with water, against 7 measured on powders: 62% off on average (our mark is 25%), and 0 are too large in size; the changes between them are 92% off (mark 50%), and 13 of 17 go the right way. This missed our marks. A search with twice the effort, from another seed, found a lower form, by over 0.02 J/m², in 3 of 34 films with an ending or moved ions that keep their phase. The largest gain was 0.09 J/m², or 8% of their mean surface energy. The records give the forms so found, but a film with no such start may have missed as much."], "members": [{"member": "n = 1", "r²SCAN+rVV10": 0.521, "r²SCAN": 0.391, "PBEsol": 0.264, "LDA": 0.236, "one-shot HSE06": 0.327, "HSE06": 0.331}, {"member": "n = 3", "note": "Some of its molecules are on no cation, and its levels depend on how those are turned, so they aren't compared.", "r²SCAN+rVV10": -0.585, "r²SCAN": -0.555, "PBEsol": -0.676, "LDA": -1.116, "one-shot HSE06": -0.411, "HSE06": -0.415}, {"member": "n = 4", "note": "Some of its molecules are on no cation, and its levels depend on how those are turned, so they aren't compared.", "r²SCAN+rVV10": -1.039, "r²SCAN": -0.946, "PBEsol": -1.116, "LDA": -1.771, "one-shot HSE06": -0.731, "HSE06": -0.741}], "agreement": {"margin": 0.02, "all methods": {"on_each_member's_sign": {"agree": 3, "disagree": 0}, "on_each_pair's_order": {"agree": 3, "disagree": 0}}, "r²SCAN against r²SCAN+rVV10": {"on_each_member's_sign": {"agree": 3, "disagree": 0}, "on_each_pair's_order": {"agree": 3, "disagree": 0}, "mean_difference": -0.00233, "mean_absolute_difference_as_percent_of_the_mean_size": 11.8, "mean_absolute_difference_in_changes_between_members_as_percent_of_their_mean_size": 14.3}, "PBEsol against r²SCAN+rVV10": {"on_each_member's_sign": {"agree": 3, "disagree": 0}, "on_each_pair's_order": {"agree": 3, "disagree": 0}, "mean_difference": -0.142, "mean_absolute_difference_as_percent_of_the_mean_size": 19.8, "mean_absolute_difference_in_changes_between_members_as_percent_of_their_mean_size": 11.5}, "LDA against r²SCAN+rVV10": {"on_each_member's_sign": {"agree": 3, "disagree": 0}, "on_each_pair's_order": {"agree": 3, "disagree": 0}, "mean_difference": -0.516, "mean_absolute_difference_as_percent_of_the_mean_size": 72.2, "mean_absolute_difference_in_changes_between_members_as_percent_of_their_mean_size": 28.7}, "one-shot HSE06 against r²SCAN+rVV10": {"on_each_member's_sign": {"agree": 3, "disagree": 0}, "on_each_pair's_order": {"agree": 3, "disagree": 0}, "mean_difference": 0.096, "mean_absolute_difference_as_percent_of_the_mean_size": 31.5, "mean_absolute_difference_in_changes_between_members_as_percent_of_their_mean_size": 32.2}, "HSE06 against r²SCAN+rVV10": {"on_each_member's_sign": {"agree": 3, "disagree": 0}, "on_each_pair's_order": {"agree": 3, "disagree": 0}, "mean_difference": 0.0927, "mean_absolute_difference_as_percent_of_the_mean_size": 30.7, "mean_absolute_difference_in_changes_between_members_as_percent_of_their_mean_size": 31.3}}}, {"quantity": "the film's energy over the compound's usual crystal, against free H2O at 0 K, in meV per cation", "methods_and_checks": ["Single points, in VASP unless another code is named, on r²SCAN+rVV10 structures that the learned potential PET-MAD searched, at 0 K with static nuclei. One-shot HSE06 is HSE06's energy and levels on r²SCAN+rVV10's orbitals, without self-consistency. r²SCAN+rVV10's adsorption energies of water, with no vibrations, against 10 heats measured on oxides' powders: 39% off on average (our mark is 25%), and 10 are too large in size; the changes between them are 59% off (mark 50%), and 26 of 33 go the right way. This missed our marks. r²SCAN+rVV10's adsorption energies of water and ammonia, with no vibrations, against 6 from thermal desorption off single faces of TiO2 and MgO: 24% off on average (our mark is 25%), and 5 are too large in size; the changes between them are 40% off (mark 50%), and 6 of 6 go the right way. This met our marks. r²SCAN+rVV10's surface energies with water, against 7 measured on powders: 62% off on average (our mark is 25%), and 0 are too large in size; the changes between them are 92% off (mark 50%), and 13 of 17 go the right way. This missed our marks. A search with twice the effort, from another seed, found a lower form, by over 0.02 J/m², in 3 of 34 films with an ending or moved ions that keep their phase. The largest gain was 0.09 J/m², or 8% of their mean surface energy. The records give the forms so found, but a film with no such start may have missed as much."], "members": [{"member": "n = 1", "r²SCAN+rVV10": 135.3, "r²SCAN": 84.6, "PBEsol": 34.7, "LDA": 36.7, "one-shot HSE06": 52.2, "HSE06": 54.4}, {"member": "n = 3", "note": "Some of its molecules are on no cation, and its levels depend on how those are turned, so they aren't compared.", "r²SCAN+rVV10": -185.3, "r²SCAN": -189.8, "PBEsol": -238.0, "LDA": -355.3, "one-shot HSE06": -161.7, "HSE06": -162.0}, {"member": "n = 4", "note": "Some of its molecules are on no cation, and its levels depend on how those are turned, so they aren't compared.", "r²SCAN+rVV10": -317.1, "r²SCAN": -303.0, "PBEsol": -365.6, "LDA": -545.2, "one-shot HSE06": -254.7, "HSE06": -256.7}], "agreement": {"margin": 3.0, "all methods": {"on_each_member's_sign": {"agree": 3, "disagree": 0}, "on_each_pair's_order": {"agree": 3, "disagree": 0}}, "r²SCAN against r²SCAN+rVV10": {"on_each_member's_sign": {"agree": 3, "disagree": 0}, "on_each_pair's_order": {"agree": 3, "disagree": 0}, "mean_difference": -13.7, "mean_absolute_difference_as_percent_of_the_mean_size": 10.9, "mean_absolute_difference_in_changes_between_members_as_percent_of_their_mean_size": 14.3}, "PBEsol against r²SCAN+rVV10": {"on_each_member's_sign": {"agree": 3, "disagree": 0}, "on_each_pair's_order": {"agree": 3, "disagree": 0}, "mean_difference": -67.3, "mean_absolute_difference_as_percent_of_the_mean_size": 31.6, "mean_absolute_difference_in_changes_between_members_as_percent_of_their_mean_size": 11.5}, "LDA against r²SCAN+rVV10": {"on_each_member's_sign": {"agree": 3, "disagree": 0}, "on_each_pair's_order": {"agree": 3, "disagree": 0}, "mean_difference": -166.0, "mean_absolute_difference_as_percent_of_the_mean_size": 77.9, "mean_absolute_difference_in_changes_between_members_as_percent_of_their_mean_size": 28.6}, "one-shot HSE06 against r²SCAN+rVV10": {"on_each_member's_sign": {"agree": 3, "disagree": 0}, "on_each_pair's_order": {"agree": 3, "disagree": 0}, "mean_difference": 0.967, "mean_absolute_difference_as_percent_of_the_mean_size": 26.5, "mean_absolute_difference_in_changes_between_members_as_percent_of_their_mean_size": 32.2}, "HSE06 against r²SCAN+rVV10": {"on_each_member's_sign": {"agree": 3, "disagree": 0}, "on_each_pair's_order": {"agree": 3, "disagree": 0}, "mean_difference": 0.933, "mean_absolute_difference_as_percent_of_the_mean_size": 25.8, "mean_absolute_difference_in_changes_between_members_as_percent_of_their_mean_size": 31.2}}}, {"quantity": "the energy of the change from the bare film, against free H2O at 0 K, in eV for each (H2O taken up)", "methods_and_checks": ["Single points, in VASP unless another code is named, on r²SCAN+rVV10 structures that the learned potential PET-MAD searched, at 0 K with static nuclei. One-shot HSE06 is HSE06's energy and levels on r²SCAN+rVV10's orbitals, without self-consistency. r²SCAN+rVV10's adsorption energies of water, with no vibrations, against 10 heats measured on oxides' powders: 39% off on average (our mark is 25%), and 10 are too large in size; the changes between them are 59% off (mark 50%), and 26 of 33 go the right way. This missed our marks. r²SCAN+rVV10's adsorption energies of water and ammonia, with no vibrations, against 6 from thermal desorption off single faces of TiO2 and MgO: 24% off on average (our mark is 25%), and 5 are too large in size; the changes between them are 40% off (mark 50%), and 6 of 6 go the right way. This met our marks. r²SCAN+rVV10's surface energies with water, against 7 measured on powders: 62% off on average (our mark is 25%), and 0 are too large in size; the changes between them are 92% off (mark 50%), and 13 of 17 go the right way. This missed our marks. A search with twice the effort, from another seed, found a lower form, by over 0.02 J/m², in 3 of 34 films with an ending or moved ions that keep their phase. The largest gain was 0.09 J/m², or 8% of their mean surface energy. The records give the forms so found, but a film with no such start may have missed as much."], "members": [{"member": "n = 1", "r²SCAN+rVV10": -1.482, "r²SCAN": -1.326, "PBEsol": -1.296, "LDA": -1.695, "one-shot HSE06": -1.125, "HSE06": -1.134}, {"member": "n = 3", "note": "Some of its molecules are on no cation, and its levels depend on how those are turned, so they aren't compared.", "r²SCAN+rVV10": -1.135, "r²SCAN": -0.991, "PBEsol": -0.977, "LDA": -1.349, "one-shot HSE06": -0.803, "HSE06": -0.811}, {"member": "n = 4", "note": "Some of its molecules are on no cation, and its levels depend on how those are turned, so they aren't compared.", "r²SCAN+rVV10": -1.049, "r²SCAN": -0.913, "PBEsol": -0.924, "LDA": -1.297, "one-shot HSE06": -0.742, "HSE06": -0.75}], "agreement": {"margin": 0.03, "all methods": {"on_each_member's_sign": {"agree": 3, "disagree": 0}, "on_each_pair's_order": {"agree": 3, "disagree": 0}}, "r²SCAN against r²SCAN+rVV10": {"on_each_member's_sign": {"agree": 3, "disagree": 0}, "on_each_pair's_order": {"agree": 3, "disagree": 0}, "mean_difference": 0.145, "mean_absolute_difference_as_percent_of_the_mean_size": 11.9, "mean_absolute_difference_in_changes_between_members_as_percent_of_their_mean_size": 4.6}, "PBEsol against r²SCAN+rVV10": {"on_each_member's_sign": {"agree": 3, "disagree": 0}, "on_each_pair's_order": {"agree": 3, "disagree": 0}, "mean_difference": 0.156, "mean_absolute_difference_as_percent_of_the_mean_size": 12.8, "mean_absolute_difference_in_changes_between_members_as_percent_of_their_mean_size": 14.1}, "LDA against r²SCAN+rVV10": {"on_each_member's_sign": {"agree": 3, "disagree": 0}, "on_each_pair's_order": {"agree": 3, "disagree": 0}, "mean_difference": -0.225, "mean_absolute_difference_as_percent_of_the_mean_size": 18.4, "mean_absolute_difference_in_changes_between_members_as_percent_of_their_mean_size": 8.1}, "one-shot HSE06 against r²SCAN+rVV10": {"on_each_member's_sign": {"agree": 3, "disagree": 0}, "on_each_pair's_order": {"agree": 3, "disagree": 0}, "mean_difference": 0.332, "mean_absolute_difference_as_percent_of_the_mean_size": 27.2, "mean_absolute_difference_in_changes_between_members_as_percent_of_their_mean_size": 11.5}, "HSE06 against r²SCAN+rVV10": {"on_each_member's_sign": {"agree": 3, "disagree": 0}, "on_each_pair's_order": {"agree": 3, "disagree": 0}, "mean_difference": 0.324, "mean_absolute_difference_as_percent_of_the_mean_size": 26.5, "mean_absolute_difference_in_changes_between_members_as_percent_of_their_mean_size": 11.3}}}, {"quantity": "the mean surface stress, in N/m", "methods_and_checks": ["Single points, in VASP unless another code is named, on r²SCAN+rVV10 structures that the learned potential PET-MAD searched, at 0 K with static nuclei. One-shot HSE06 is HSE06's energy and levels on r²SCAN+rVV10's orbitals, without self-consistency. It hasn't been checked against measurements. A search with twice the effort, from another seed, found a lower form, by over 0.02 J/m², in 3 of 34 films with an ending or moved ions that keep their phase. The largest gain was 0.09 J/m², or 8% of their mean surface energy. The records give the forms so found, but a film with no such start may have missed as much."], "members": [{"member": "n = 1", "r²SCAN+rVV10": -1.86}, {"member": "n = 3", "note": "Some of its molecules are on no cation, and its levels depend on how those are turned, so they aren't compared.", "r²SCAN+rVV10": -1.88}, {"member": "n = 4", "note": "Some of its molecules are on no cation, and its levels depend on how those are turned, so they aren't compared.", "r²SCAN+rVV10": -1.85}]}]}